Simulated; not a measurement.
{"formula": "C10H11ClO4S", "space_group": "P2_1", "property": "orbital make-up of the electronic states", "method": {"name": "r²SCAN+rVV10, with Löwdin's projections of the states", "program": "our DFT code", "known_error": "In our tests on 61 crystals, our DFT code and VASP agreed within 0.05 eV on a centre and 1 point on a share nine times in ten, but another choice of orbitals often changes a share by 10 to 60% of itself, and typically moves a centre by 0.1 eV, or by 0.3 for an early metal's d and 0.7 for a metal's p."}, "notes": ["Our DFT code projects the states on free atoms' orbitals, made orthogonal by Löwdin's method, and our own script averages over energy, so counts and shares are approximate.", "A shell's centre is the mean energy of the middle 80% of its filled states, over all its element's atoms, and its marks are the means around their 10% and 90% points. Its count includes its share of the bonds, so a formally empty shell has one too.", "What a shell has below the lowest energy that is counted, as in the 2s bands of N, O and F, is left out, so its count can be short.", "Energies are from the valence-band top, and states are counted down to −12 eV. A shell may have gaps between its marks, so its centre is a mean and needn't be a level. Weight in a distant band can pull a mark far out, and the centre too.", "The shares of the highest filled and the lowest empty state are means over any states that are degenerate with them. Those within 0.3 eV can differ, since a flatter band nearby can outweigh that state.", "The rest of the states lies in shells that aren't named, such as most elements' outer s, or in no orbital, as between the atoms.", "The remaining notes are on the crystal's structure and ground state.", "In a crystal of molecules, the gap in r²SCAN+rVV10 was typically 35 to 45% narrower than by G₀W₀ in our tests."], "structure": {"cell": {"a": 10.671, "b": 4.976, "c": 10.831, "beta": 111.9}, "sites": [["C", "2a", -0.0056, 0, 0.294], ["C", "2a", 0.0212, 0.1786, 0.8909], ["C", "2a", 0.0538, 0.8821, 0.2117], ["C", "2a", 0.0644, 0.1847, 0.3908], ["C", "2a", 0.185, 0.9569, 0.2276], ["C", "2a", 0.196, 0.252, 0.4054], ["C", "2a", 0.2574, 0.1404, 0.3245], ["C", "2a", 0.3285, 0.9369, 0.8504], ["C", "2a", 0.437, 0.9012, 0.794], ["C", "2a", 0.4389, 0.1068, 0.6919], ["H", "2a", 0.0246, -0.0149, 0.8442], ["H", "2a", 0.0176, 0.2735, 0.4543], ["H", "2a", 0.0278, 0.6463, 0.0382], ["H", "2a", 0.1081, 0.4469, 0.718], ["H", "2a", 0.1254, 0.2408, 0.9458], ["H", "2a", 0.2311, 0.8719, 0.1625], ["H", "2a", 0.2296, 0.941, 0.7698], ["H", "2a", 0.345, 0.1282, 0.9038], ["H", "2a", 0.3594, 0.1948, 0.3366], ["H", "2a", 0.4347, 0.0006, 0.6021], ["H", "2a", 0.4668, 0.7205, 0.2686], ["O", "2a", 0.2033, 0.672, 0.5545], ["O", "2a", 0.3267, 0.2887, 0.6643], ["O", "2a", 0.4108, 0.5454, 0.5157], ["O", "2a", 0.4789, 0.2254, 0.1737], ["S", "2a", 0.2888, 0.4698, 0.5331], ["Cl", "2a", 0.3298, 0.6764, 0.9624]], "relaxed_in": "r²SCAN+rVV10", "starting_structure": "a measured one from the Crystallography Open Database"}, "values": {"filled_shells": {"C 2p": {"electrons_per_atom": 2.8, "centre_eV": -4.37, "lower_mark_eV": -8.6, "upper_mark_eV": -0.6}, "H 1s": {"electrons_per_atom": 0.7, "centre_eV": -5.0, "lower_mark_eV": -9.6, "upper_mark_eV": -2.0}, "O 2p": {"electrons_per_atom": 4.6, "centre_eV": -3.45, "lower_mark_eV": -7.3, "upper_mark_eV": -1.0}, "S 3p": {"electrons_per_atom": 1.4, "centre_eV": -6.77, "lower_mark_eV": -9.6, "upper_mark_eV": -3.5}, "Cl 3p": {"electrons_per_atom": 5.1, "centre_eV": -2.18, "lower_mark_eV": -5.5, "upper_mark_eV": -1.1}}, "shares_within_0.3_eV_of_the_valence_band_top_percent": {"C 2p": 55, "O 2p": 38, "H 1s": 3, "Cl 3p": 2, "the rest": 2}, "shares_within_0.3_eV_of_the_conduction_band_bottom_percent": {"C 2p": 65, "O 2p": 15, "H 1s": 9, "S 3p": 3, "the rest": 7}, "shares_of_the_highest_filled_state_percent": {"C 2p": 81, "O 2p": 12, "H 1s": 5, "Cl 3p": 1, "the rest": 1}, "shares_of_the_lowest_empty_state_percent": {"C 2p": 65, "O 2p": 14, "H 1s": 10, "S 3p": 3, "the rest": 7}}, "ground_state": {"method": "r²SCAN+rVV10", "program": "our DFT code", "energy_above_hull_meV_per_atom": 247, "magnetic_order": "none"}, "notes_on_the_results": {"notes": ["The remaining notes are on the crystal's structure and ground state.", "Its volume ends 6% smaller than in the measured structure from which it began. The calculation leaves out thermal and zero-point expansion."]}, "run_times": {"this_property": ["Our DFT code, r²SCAN+rVV10 single point with density of states (54 atoms, 45 k-points, 396-point k-mesh for the density of states): 2.9 min on 16 vCPUs (AMD EPYC)."]}}